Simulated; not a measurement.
{"formula": "C11H12Cl2N2OS2", "space_group": "P-1", "property": "electric field gradients and quadrupole couplings", "method": {"name": "r²SCAN+rVV10", "program": "dft", "known_error": "In our tests on 74 crystals, 83 quadrupole couplings of various elements lay typically 10% from the measured ones, and within 25% four times in five, though small ones can be far off."}, "notes": ["The gradients are for atoms at rest. Vzz is the tensor's principal value of largest size. A coupling is the size of eQVzz/h, for the isotope's tabulated quadrupole moment Q (Stone, IAEA, INDC(NDS)-0833, 2021). A site's number counts its element's sites in the structure's order.", "Our tests had no ²H, and no ¹⁴N in a molecule. Where water or a CH₃, NH₃ or NH₄ group turns, a measured coupling is an average, and can be far smaller.", "The remaining notes are on the crystal's structure and ground state.", "In a crystal of molecules, the gap in r²SCAN+rVV10 was typically 35 to 45% narrower than by G₀W₀ in our tests."], "caution": "Some of these results are doubtful; see the notes after them.", "structure": {"cell": {"a": 8.769, "b": 8.965, "c": 10.069, "alpha": 66.56, "beta": 68.85, "gamma": 74.16}, "sites": [["C", "2i", 0.1079, 0.4683, 0.2339], ["C", "2i", 0.1245, 0.4003, 0.3789], ["C", "2i", 0.1305, 0.0236, 0.6521], ["C", "2i", 0.1842, 0.0676, 0.2], ["C", "2i", 0.2198, 0.5674, 0.1189], ["C", "2i", 0.2446, 0.1767, 0.815], ["C", "2i", 0.2521, 0.4324, 0.4106], ["C", "2i", 0.263, 0.3804, 0.5674], ["C", "2i", 0.3479, 0.5992, 0.1505], ["C", "2i", 0.3643, 0.5324, 0.2955], ["C", "2i", 0.3756, 0.8313, 0.5096], ["H", "2i", 0.006, 0.4473, 0.2101], ["H", "2i", 0.0335, 0.3271, 0.4681], ["H", "2i", 0.1366, 0.1869, 0.1298], ["H", "2i", 0.1887, 0.0753, 0.3037], ["H", "2i", 0.1792, 0.0724, 0.8882], ["H", "2i", 0.1943, 0.2783, 0.8591], ["H", "2i", 0.308, 0.0254, 0.1374], ["H", "2i", 0.376, 0.1412, 0.8094], ["H", "2i", 0.4075, 0.9406, 0.4125], ["H", "2i", 0.4017, 0.7224, 0.4776], ["H", "2i", 0.4426, 0.8134, 0.5885], ["H", "2i", 0.4643, 0.5574, 0.3192], ["O", "2i", 0.2995, 0.4744, 0.6095], ["N", "2i", 0.2228, 0.2301, 0.6651], ["N", "2i", 0.2542, 0.1013, 0.6056], ["S", "2i", 0.0646, 0.9125, 0.2391], ["S", "2i", 0.1569, 0.852, 0.6013], ["Cl", "2i", 0.1958, 0.6513, 0.9398], ["Cl", "2i", 0.4835, 0.7293, 0.0106]], "relaxed_in": "r²SCAN+rVV10", "starting_structure": "a measured one from the Crystallography Open Database"}, "values": {"sites": {"C1": {"Vzz_1e21_V_per_m2": 2.55, "asymmetry": 0.34}, "C2": {"Vzz_1e21_V_per_m2": 3.08, "asymmetry": 0.09}, "C3": {"Vzz_1e21_V_per_m2": -2.0, "asymmetry": 0.71}, "C4": {"Vzz_1e21_V_per_m2": 2.76, "asymmetry": 0.13}, "C5": {"Vzz_1e21_V_per_m2": -3.0, "asymmetry": 0.71}, "C6": {"Vzz_1e21_V_per_m2": 3.31, "asymmetry": 0.17}, "C7": {"Vzz_1e21_V_per_m2": 2.18, "asymmetry": 0.51}, "C8": {"Vzz_1e21_V_per_m2": 3.01, "asymmetry": 0.55}, "C9": {"Vzz_1e21_V_per_m2": 3.07, "asymmetry": 0.96}, "C10": {"Vzz_1e21_V_per_m2": 2.85, "asymmetry": 0.33}, "C11": {"Vzz_1e21_V_per_m2": 3.19, "asymmetry": 0.11}, "H1": {"Vzz_1e21_V_per_m2": 2.83, "asymmetry": 0.06, "isotope": "2H", "quadrupole_coupling_size_MHz": 0.195, "highest_NQR_line_MHz": 0.15}, "H2": {"Vzz_1e21_V_per_m2": 2.82, "asymmetry": 0.06, "isotope": "2H", "quadrupole_coupling_size_MHz": 0.195, "highest_NQR_line_MHz": 0.149}, "H3": {"Vzz_1e21_V_per_m2": 2.79, "asymmetry": 0.02, "isotope": "2H", "quadrupole_coupling_size_MHz": 0.193, "highest_NQR_line_MHz": 0.146}, "H4": {"Vzz_1e21_V_per_m2": 2.76, "asymmetry": 0.02, "isotope": "2H", "quadrupole_coupling_size_MHz": 0.191, "highest_NQR_line_MHz": 0.144}, "H5": {"Vzz_1e21_V_per_m2": 2.74, "asymmetry": 0.09, "isotope": "2H", "quadrupole_coupling_size_MHz": 0.19, "highest_NQR_line_MHz": 0.146}, "H6": {"Vzz_1e21_V_per_m2": 2.8, "asymmetry": 0.08, "isotope": "2H", "quadrupole_coupling_size_MHz": 0.193, "highest_NQR_line_MHz": 0.149}, "H7": {"Vzz_1e21_V_per_m2": 2.79, "asymmetry": 0.05, "isotope": "2H", "quadrupole_coupling_size_MHz": 0.192, "highest_NQR_line_MHz": 0.147}, "H8": {"Vzz_1e21_V_per_m2": 2.73, "asymmetry": 0.08, "isotope": "2H", "quadrupole_coupling_size_MHz": 0.189, "highest_NQR_line_MHz": 0.145}, "H9": {"Vzz_1e21_V_per_m2": 2.84, "asymmetry": 0.05, "isotope": "2H", "quadrupole_coupling_size_MHz": 0.196, "highest_NQR_line_MHz": 0.149}, "H10": {"Vzz_1e21_V_per_m2": 2.73, "asymmetry": 0.05, "isotope": "2H", "quadrupole_coupling_size_MHz": 0.189, "highest_NQR_line_MHz": 0.144}, "H11": {"Vzz_1e21_V_per_m2": 2.8, "asymmetry": 0.05, "isotope": "2H", "quadrupole_coupling_size_MHz": 0.193, "highest_NQR_line_MHz": 0.147}, "H12": {"Vzz_1e21_V_per_m2": 2.71, "asymmetry": 0.06, "isotope": "2H", "quadrupole_coupling_size_MHz": 0.187, "highest_NQR_line_MHz": 0.143}, "O": {"Vzz_1e21_V_per_m2": -15.1, "asymmetry": 0.24, "isotope": "17O", "quadrupole_coupling_size_MHz": 9.32, "highest_NQR_line_MHz": 2.76}, "N1": {"Vzz_1e21_V_per_m2": -10.5, "asymmetry": 0.44, "isotope": "14N", "quadrupole_coupling_size_MHz": 5.18, "highest_NQR_line_MHz": 4.46}, "N2": {"Vzz_1e21_V_per_m2": 9.31, "asymmetry": 0.54, "isotope": "14N", "quadrupole_coupling_size_MHz": 4.6, "highest_NQR_line_MHz": 4.07}, "S1": {"Vzz_1e21_V_per_m2": -22.0, "asymmetry": 0.82, "isotope": "33S", "quadrupole_coupling_size_MHz": 36.9, "highest_NQR_line_MHz": 20.4}, "S2": {"Vzz_1e21_V_per_m2": -21.2, "asymmetry": 0.96, "isotope": "33S", "quadrupole_coupling_size_MHz": 35.6, "highest_NQR_line_MHz": 20.4}, "Cl1": {"Vzz_1e21_V_per_m2": 35.7, "asymmetry": 0.15, "Vzz_axis": "towards a neighbouring C", "isotope": "35Cl", "quadrupole_coupling_size_MHz": 70.5, "highest_NQR_line_MHz": 35.4}, "Cl2": {"Vzz_1e21_V_per_m2": 35.6, "asymmetry": 0.16, "Vzz_axis": "towards a neighbouring C", "isotope": "35Cl", "quadrupole_coupling_size_MHz": 70.3, "highest_NQR_line_MHz": 35.3}}}, "ground_state": {"method": "r²SCAN+rVV10", "program": "dft", "energy_above_hull_meV_per_atom": 317, "magnetic_order": "none"}, "notes_on_the_results": {"notes": ["By Löwdin's projections, Cl1's p orbital along the axis of Vzz holds 1.26 electrons, and the two across it 1.93 each on average; Cl2's p orbital along the axis of Vzz holds 1.27 electrons, and the two across it 1.94 each on average. These counts move charge from anions to cations, so they compare only between sites with like neighbours, and to about 0.03 electron. In our tests such counts followed large changes of a gradient, but not always those of about 10%.", "Where the asymmetry is near 1, Vzz's sign and axis say little.", "The remaining notes are on the crystal's structure and ground state.", "Its volume ends 5% smaller than in the measured structure from which it began. The calculation leaves out thermal and zero-point expansion."]}, "run_times": {"this_property": ["r²SCAN+rVV10 single point with electric field gradients (60 atoms, 72 k-points): 27 s on 16 vCPUs (AMD EPYC).", "r²SCAN+rVV10 single point (60 atoms, 72 k-points): 48 s on 16 vCPUs (AMD EPYC).", "Together these used 20 vCPU-minutes."]}}